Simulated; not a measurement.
{"formula": "Ba2B10O17", "space_group": "P-1", "property": "relaxed structure and ground state", "method": {"name": "LAK", "program": "VASP 6.6.1", "in_general": "The crystal is relaxed with density functional theory in VASP, a plane-wave PAW code, using LAK, a meta-GGA functional, with spin. DFT starts from a learned potential's guess (PET-MAD or PET-OMat) where that lies near the starting structure, and from the starting structure too where the guess goes far. A few collinear magnetic orders are tried wherever a moment survives, and the relaxation keeps the starting symmetry unless such an order lowers it. All this is at 0 K, for perfectly ordered crystals, without zero-point energy, spin–orbit coupling, a Hubbard U or long-range dispersion forces. VASP gives the energies, forces and stresses, and our own optimiser moves the atoms and the cell, with the stress corrected for the finite cutoff."}, "structure": {"cell": {"a": 6.74, "b": 9.928, "c": 10.077, "alpha": 76.67, "beta": 83.1, "gamma": 73.35}, "sites": [["Ba", "2i", 0.2268, 0.477, 0.2039], ["Ba", "2i", 0.2508, 0.02, 0.2779], ["B", "2i", 0.0184, 0.7669, 0.4743], ["B", "2i", 0.1415, 0.2515, 0.9821], ["B", "2i", 0.2075, 0.7054, 0.8825], ["B", "2i", 0.2395, 0.5042, 0.5303], ["B", "2i", 0.243, 0.1097, 0.6981], ["B", "2i", 0.2591, 0.9942, 0.9531], ["B", "2i", 0.2768, 0.8009, 0.6297], ["B", "2i", 0.3044, 0.3878, 0.7817], ["B", "2i", 0.3546, 0.2445, 0.4761], ["B", "2i", 0.4899, 0.7333, 0.0143], ["O", "2i", 0.047, 0.1365, 0.6607], ["O", "2i", 0.0545, 0.659, 0.9657], ["O", "2i", 0.1252, 0.1024, 0.008], ["O", "2i", 0.1243, 0.6228, 0.448], ["O", "2i", 0.1585, 0.3156, 0.835], ["O", "2i", 0.1579, 0.7812, 0.7525], ["O", "2i", 0.1623, 0.2325, 0.4296], ["O", "2i", 0.173, 0.8291, 0.5143], ["O", "2i", 0.2515, 0.4977, 0.6679], ["O", "2i", 0.3121, 0.2559, 0.0541], ["O", "2i", 0.3173, 0.0121, 0.8159], ["O", "2i", 0.3476, 0.8699, 0.0408], ["O", "2i", 0.3483, 0.3955, 0.4676], ["O", "2i", 0.3936, 0.16, 0.6148], ["O", "2i", 0.4016, 0.6664, 0.9278], ["O", "2i", 0.4783, 0.8039, 0.6268], ["O", "2i", 0.4794, 0.3663, 0.8467]], "relaxed_in": "LAK", "starting_structure": "a measured one from the Crystallography Open Database", "before_relaxation": {"space_group": "P-1", "cell": {"a": 6.713, "b": 9.87, "c": 10, "alpha": 76.86, "beta": 83.2, "gamma": 73.33}, "sites": [["Ba", "2i", 0.2269, 0.4766, 0.2026], ["Ba", "2i", 0.2517, 0.0198, 0.2783], ["B", "2i", 0.0182, 0.7677, 0.4733], ["B", "2i", 0.1418, 0.2532, 0.9828], ["B", "2i", 0.2059, 0.7041, 0.8825], ["B", "2i", 0.2378, 0.5043, 0.5288], ["B", "2i", 0.2439, 0.1106, 0.6989], ["B", "2i", 0.2587, 0.995, 0.9553], ["B", "2i", 0.2772, 0.8027, 0.6299], ["B", "2i", 0.3035, 0.3872, 0.7813], ["B", "2i", 0.3543, 0.2433, 0.4757], ["B", "2i", 0.487, 0.7331, 0.0173], ["O", "2i", 0.0475, 0.135, 0.6623], ["O", "2i", 0.0517, 0.6559, 0.9628], ["O", "2i", 0.123, 0.1037, 0.0101], ["O", "2i", 0.1233, 0.6236, 0.4456], ["O", "2i", 0.1565, 0.3162, 0.8349], ["O", "2i", 0.157, 0.7825, 0.7529], ["O", "2i", 0.1627, 0.2303, 0.429], ["O", "2i", 0.1735, 0.8308, 0.5133], ["O", "2i", 0.248, 0.4976, 0.6664], ["O", "2i", 0.3154, 0.2558, 0.0539], ["O", "2i", 0.3202, 0.0135, 0.8183], ["O", "2i", 0.3457, 0.8702, 0.0435], ["O", "2i", 0.3471, 0.3961, 0.4653], ["O", "2i", 0.3942, 0.1611, 0.6153], ["O", "2i", 0.3974, 0.6653, 0.9311], ["O", "2i", 0.4782, 0.8061, 0.6269], ["O", "2i", 0.4793, 0.3664, 0.8446]]}}, "values": {"volume_Å3_per_atom": 10.82, "density_g_per_cm3": 3.46, "formation_energy_eV_per_atom": -2.739, "band_gap_eV": 6.38, "least_direct_gap_eV": 6.51, "magnetic_order": "none"}, "measured": ["Measured at an unlisted temperature: a = 6.713 Å, b = 9.870 Å, c = 10.000 Å, α = 76.86°, β = 83.20° and γ = 73.33° (Liu et al., Dalton Transactions, 2014; COD 7031260). The relaxed volume is 1.7% larger. In the measured cell, the relaxed fractional coordinates put every atom within 0.06 Å of its measured place."], "notes_on_the_results": {"notes": ["Relaxed Ba₂B₁₀O₁₇: space group P-1, 58 atoms in the primitive cell, 10.82 Å³ per atom, 3.46 g/cm³", "Neighbours: Ba1 has 12 O at 2.75 to 3.41 Å [4 more O at 3.98 to 4.08 Å]. Ba2 has 10 O at 2.72 to 3.22 Å [1 more O at 3.51 Å]. B1, B2, B9 and B10 have 4 O at 1.45 to 1.52 Å. B3, B4, B5, B6, B7 and B8 have 3 O at 1.35 to 1.40 Å. O1, O3, O4, O5, O6, O8, O11, O12, O13, O15 and O17 have 2 B at 1.35 to 1.52 Å (120 to 137° apart) and 1 Ba at 2.75 to 3.05 Å. O2 has 2 B at 1.37 and 1.48 Å (127° apart) and 2 Ba at 2.80 and 3.41 Å. O7 and O10 have 2 B at 1.45 to 1.47 Å (119 to 122° apart) and 2 Ba at 2.77 to 3.01 Å. O9 has 2 B at 1.38 and 1.39 Å (135° apart) and 1 Ba at 3.29 Å. O14 has 2 B at 1.37 and 1.47 Å (122° apart) and 1 Ba at 2.72 Å. O16 has 2 B at 1.36 and 1.49 Å (126° apart) and 2 Ba at 3.18 and 3.22 Å. The shortest Ba–B distance is 3.18 Å.", "Formation energy: −2.739 eV per atom, from bcc Ba (space group Im-3m), α-rhombohedral B (space group R-3m) and O₂ molecules.", "Magnetism: no moments survive from a start with parallel spins.", "Band gap (LAK): 6.38 eV, indirect, from the zone-boundary point k = (0.5, 0, 0) to Γ. The least direct gap is 6.51 eV, at Γ. Here k is in the reciprocal axes of the conventional cell."]}, "run_times": {"this_calculation": ["The learned potential PET-MAD, first guess at the structure, which DFT may not use (58 atoms): 33 s on 4 vCPUs (AMD EPYC).", "VASP, LAK single point, 2 runs (58 atoms): 12 min (12 k-points, spin-polarised, light settings) and 17 min (40 k-points) on 16 vCPUs.", "The learned potential PET-OMat, finite-difference Hessian to precondition DFT's relaxation (58 atoms): 25 s on 4 vCPUs (Intel Xeon).", "VASP, LAK relaxation (58 atoms, 12 k-points, 6 steps): 36 min on 16 vCPUs (AMD EPYC).", "VASP, LAK single point with band energies (58 atoms, 18 k-points, bands at 106 k-points): 74 min on 16 vCPUs (AMD EPYC).", "Together these used 37 vCPU-hours."]}}